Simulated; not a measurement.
{"formula": "YFe2", "space_group": "Fd-3m", "property": "surface energy and work function", "of": {"face": "(1 1 1)", "terminations": ["Fe, with Y at 0.53 Å beneath it as cut", "Y, with 3 Fe at 1.59 Å beneath it as cut"]}, "method": {"name": "r²SCAN on a slab", "program": "dft", "known_error": "In our r²SCAN tests on four faces of Fe and Ni, work functions were 0.25 to 1.0 eV too low, and Fe's mean surface energy matched measurement; other magnets' are untested."}, "notes": ["The slab was started in the crystal's magnetic order, and no other was tried at the face.", "The surface stress is rough: in our test on one face of a metal, it went from 0.8 to 1.9 N/m with the mesh and the thickness.", "The moments are sizes, for each element's outermost atoms, however deep those lie. Each is within a sphere whose radius is about 0.4 of its atom's shortest bond, so a change in that bond at the face changes the value by that alone.", "The cut breaks 38.4 Y–Fe (3.05 Å), 12.8 Fe–Fe (2.60 Å) and 12.8 Y–Y (3.19 Å) bonds per nm², for the two new faces together.", "The slab's two sides differ, so its energy and stress are their means, and any pair of numbers is in the order of the terminations.", "The slab is bare and stoichiometric. A learned potential (PET-OMat) chose its cut and starting positions, from which r²SCAN relaxed it, with its middle held. A reconstruction may have been missed, and no other thickness was tried.", "The remaining notes are on the crystal's structure and ground state.", "r²SCAN puts the magnetic metals Cr, Fe and Co too low in energy beside many of their compounds, so one that has been made can seem unstable, most of all where that element is among its competing phases.", "r²SCAN can give a metal moments that are too large, or that the real one lacks, and can choose the wrong order."], "values": {"mean_surface_energy_J_per_m2": 1.52, "work_function_eV": [3.21, 2.53], "mean_tensile_surface_stress_averaged_over_directions_N_per_m": 2.3, "outer_atoms_move_out_from_slab_middle_A": [{"Fe": -0.34}, {"Y": 0.06}], "moment_within_spheres_of_topmost_atoms_μB": [{"Fe": 2.7, "Y": 0.32}, {"Fe": 2.79, "Y": 0.46}], "their_moment_within_spheres_in_the_crystal_μB": [{"Fe": 2.58, "Y": 0.56}, {"Fe": 2.58, "Y": 0.56}]}, "structure": {"origin_choice": 2, "cell": {"a": 7.36}, "sites": [["Y", "8a", 0.125, 0.125, 0.125], ["Fe", "16d", 0.5, 0.5, 0.5]], "relaxed_in": "r²SCAN", "starting_structure": "a calculated one from the Materials Project", "slab": {"atoms": 18, "thickness_A": 12.7, "surface_cell": {"a": 5.2, "b": 5.2, "gamma": 120.0}}}, "ground_state": {"method": "r²SCAN", "program": "dft", "energy_above_hull_meV_per_atom": 56, "magnetic_order": "ferrimagnetic"}, "notes_on_the_results": {"notes": ["Another cut of this face gives 1.48 J/m²."]}, "run_times": {"this_property": ["The learned potential PET-OMat, first guess at the structure, which DFT may not use (6 atoms): 11 s on 4 vCPUs (Intel Xeon).", "The learned potential PET-OMat, screening and relaxations of candidate slabs, 3 runs (at most 96 atoms): from 30 s (1 face) to 2.4 min (7 faces) on 16 vCPUs (AMD EPYC), summing to 3.5 min.", "r²SCAN relaxation in a fixed cell, 7 runs (spin-polarised, cell with vacuum): from 26 s (18 atoms, 49 k-points, 4 steps) to 3.3 min (48 atoms, 20 k-points, 6 steps) on 16 vCPUs (AMD EPYC), summing to 11 min.", "r²SCAN single point, 11 runs (spin-polarised): from 36 s (18 atoms, 121 k-points, cell with vacuum) to 3.2 min (48 atoms, 48 k-points, cell with vacuum) on 16 vCPUs (AMD EPYC), summing to 18 min.", "r²SCAN single point, 3 runs (6 atoms, spin-polarised): from 89 s (1,936 k-points) to 3.3 min (2,200 k-points) on 4 vCPUs (AMD EPYC), summing to 6.5 min.", "Together these used 9.2 vCPU-hours.", "These runs were for 7 cuts of its faces together."]}}